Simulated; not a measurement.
{"formula": "HfTiZnGa", "space_group": "I-4m2", "property": "plasma frequency and Fermi velocity", "method": {"name": "r²SCAN", "program": "The DFT code and BoltzTraP2 26.3.1", "known_error": "In our tests on 28 metals, its plasma frequencies missed the measured ones by 13% in the median and were mostly too high, most of all in the magnets Fe and FeSn, at 1.7 and 2.6 times the measured."}, "notes": ["BoltzTraP2 interpolated the bands from 1150 irreducible k-points. The sums over the Fermi surface are at 300 K, without spin–orbit coupling, averaged over magnetic domains. The plasma frequency is Drude's, unscreened. All electrons are taken to have one mean free path λ, which isn't calculated. Correlations that make electrons heavier are left out.", "These are the figures of the magnetic order that is given, and can change much with that order.", "The remaining notes are on the crystal's structure and ground state.", "r²SCAN can give a metal moments that are too large, or that the real one lacks, and can choose the wrong order."], "caution": "The crystal's structure or ground state is in some doubt; see the notes after the results.", "values": {"plasma_frequency_eV": 2.95, "rms_fermi_velocity_1e5_m_per_s": 3.04, "resistivity_times_mean_free_path_1e-16_ohm_m2": 18.8, "lowest_plasma_frequency_eV": 2.14, "highest_plasma_frequency_eV": 3.28, "resistivity_times_mean_free_path_along_best_axis_1e-16_ohm_m2": 15.5, "resistivity_times_mean_free_path_along_worst_axis_1e-16_ohm_m2": 32.3}, "structure": {"cell": {"a": 4.133, "c": 7.809}, "sites": [["Hf", "2a", 0, 0, 0], ["Ti", "2b", 0, 0, 0.5], ["Zn", "2c", 0, 0.5, 0.25], ["Ga", "2d", 0, 0.5, 0.75]], "relaxed_in": "r²SCAN", "starting_structure": "a calculated one from the Alexandria database"}, "ground_state": {"method": "r²SCAN", "program": "dft", "energy_above_hull_meV_per_atom": 96, "magnetic_order": "antiferromagnetic"}, "notes_on_the_results": {"notes": ["The plasma frequency is 3.28 eV in the ab plane and 2.14 along c, with a root mean square of 2.95. On their own k-mesh, these sums have 0.60 states per eV and atom at the Fermi level.", "The resistivity times λ is 15.5 × 10⁻¹⁶ Ω m² in the ab plane and 32.3 along c, with a harmonic mean of 18.8.", "The remaining notes are on the crystal's structure and ground state.", "In its magnetic order, a distortion strains the crystal by up to 0.4%, which is averaged out in the structure that is given."]}, "run_times": {"this_property": ["r²SCAN single point with band energies, 5 runs (8 atoms, 720 k-points, spin-polarised): from 28 s (bands at 182 k-points) to 61 s (bands at 1,150 k-points) on 16 vCPUs (AMD EPYC), summing to 4.0 min.", "BoltzTraP2, band interpolation and Boltzmann transport, 3 runs (8 atoms, 12 bands): from 6 s (182 irreducible k-points) to 14 s (1,150 irreducible k-points) on 4 vCPUs (AMD EPYC), summing to 27 s.", "Together these used 66 vCPU-minutes."]}}